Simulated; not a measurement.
{"formula": "Cd3ZnTe4", "space_group": "P-43m", "property": "relaxed structure and formation energy", "method": {"name": "r²SCAN+rVV10", "program": "dft", "known_error": "On compounds with a large volume per atom in our tests, it missed measured formation enthalpies by 0.06 eV per atom and volumes by 1.7% on average. Its competing phases and elements may have used one too. Put on one zero, their energies agreed within 0.13 meV per atom in nine of ten, but about one magnetic run in fifty ended in another state."}, "notes": ["A learned potential took the relaxation's first steps, and DFT finished it. No distortion of lower symmetry was looked for, except any that an order of spins or orbitals brings, so the crystal may be unstable against one.", "The values with spin–orbit coupling rest on a further run, with no atom moved. All the others leave it out.", "The hull is built from a list of measured and predicted phases of these elements, in the same method. Most of those were relaxed by a learned potential and then loosely by DFT, which in a few left the potential's cell as it was.", "The formation energy is relative to hcp Cd, hcp Zn and trigonal Te.", "Our list of phases has no other structure of this formula, so none was compared.", "The gap in r²SCAN+rVV10 is typically 20 to 30% too narrow, by our tests.", "With spin–orbit coupling a gap in r²SCAN+rVV10 is usually too narrow, so it needn't be nearer the real one than the gap without."], "values": {"formation_energy_eV_per_atom": -0.513, "energy_above_hull_meV_per_atom": 8, "cohesive_energy_eV_per_atom": 2.47, "band_gap_eV": 1.29, "gap_is_direct": true, "least_direct_gap_eV": 1.29, "density_g_per_cm3": 5.77, "volume_Å3_per_atom": 32.87, "magnetic_order": "none", "formation_energy_with_spin_orbit_eV_per_atom": -0.505, "band_gap_with_spin_orbit_eV": 1.03, "least_direct_gap_with_spin_orbit_eV": 1.03, "dimensions_of_bonding": 3, "is_polar": false, "nearest_neighbours_Å": {"Zn–Te": 2.66, "Cd–Te": 2.82}, "neighbours": {"Cd": "4 Te at 2.82 Å [CdTe₄ tetrahedron, angles 107 to 114°]", "Zn": "4 Te at 2.66 Å [ZnTe₄ tetrahedron]", "Te": "1 Zn at 2.66 Å and 3 Cd at 2.82 Å"}, "lowest_mixture_of_other_formulas": [{"formula": "CdTe", "space_group": "F-43m", "share_of_atoms": 0.75, "formation_energy_eV_per_atom": -0.517, "structure_is_from": "the Materials Project"}, {"formula": "ZnTe", "space_group": "F-43m", "share_of_atoms": 0.25, "formation_energy_eV_per_atom": -0.534, "structure_is_from": "the Materials Project"}], "energy_above_that_mixture_meV_per_atom": 8}, "structure": {"cell": {"a": 6.406}, "sites": [["Cd", "3c", 0, 0.5, 0.5], ["Zn", "1a", 0, 0, 0], ["Te", "4e", 0.2393, 0.2393, 0.2393]], "relaxed_in": "r²SCAN+rVV10", "before_relaxation": {"source": "an ordered model of a disordered alloy, made by putting other elements into a structure from the Materials Project or the Crystallography Open Database and relaxing it with the learned potential PET-OMat", "space_group": "P-43m", "cell": {"a": 6.51}, "sites": [["Cd", "3c", 0, 0.5, 0.5], ["Zn", "1a", 0, 0, 0], ["Te", "4e", 0.2397, 0.2397, 0.2397]]}}, "notes_on_the_results": {"notes": ["Through its 4 Te, Cd shares corners with 8 Cd (Cd–Te–Cd 107°) and 4 Zn. Through its 4 Te, Zn shares corners with 12 Cd.", "The relaxed crystal is itself among the listed phases, one built by analogy.", "No moments survive from a start with parallel spins.", "The band gap is direct, at Γ."]}, "run_times": {"relaxation_and_ground_state": ["The learned potential PET-MAD, first guess at the structure, which DFT may not use (8 atoms): 13 s on 4 vCPUs (Intel Xeon).", "r²SCAN+rVV10 single point, 3 runs (8 atoms): from 7 s (3×3×3 k-mesh) to 12 s (128 k-points) on 4 vCPUs (AMD EPYC), summing to 30 s.", "r²SCAN+rVV10 relaxation (8 atoms, 32 k-points, 5 steps): 13 s on 4 vCPUs (AMD EPYC).", "r²SCAN+rVV10 single point with band energies, 2 runs (8 atoms, 32 k-points): 7 s (bands at 8 k-points) and 13 s (bands at 19 k-points) on 4 vCPUs (AMD EPYC).", "r²SCAN+rVV10+SOC single point with band energies (8 atoms, 3×3×3 k-mesh, bands at 7 k-points): 21 s on 4 vCPUs (AMD EPYC).", "r²SCAN+rVV10+SOC single point with band energies (8 atoms, 3×3×3 k-mesh, with a search for the band edges over many further k-points): 6 s on 16 vCPUs (AMD EPYC).", "Together these used 8.1 vCPU-minutes."]}}